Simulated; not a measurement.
{"formula": "LuAu", "space_group": "Pm-3m", "property": "optical response and colour of a metal", "method": {"name": "r²SCAN", "program": "dft", "known_error": "In our tests on 21 metals, its reflectance near 633 nm missed the measured one by 4 percentage points in the median, but by 19 to 28 in copper, TiN and AuAl₂, and in an earlier test by 38 in VN."}, "notes": ["The spectrum is that of independent particles, without local fields or spin–orbit coupling. The free electrons' damping isn't calculated, but taken as 0.1 eV. The transitions between bands are smeared by 0.1 eV, and their lifetimes, which would smooth peaks and dips, are left out.", "A reflectance is a flat surface's at normal incidence, and the colour is that of its mirror reflection in daylight. They and ε are means over polarisations. The film is free-standing and has that mean ε, and the sunlight is AM1.5G. The sphere is far smaller than the wavelength, and a value for a range is a mean over photon energy. The dip is the lowest clear local minimum from 390 to 750 nm, and its place is only rough.", "r²SCAN puts the filled d bands of Au too high, so any transitions from them begin too low, in a true metal by some tenths of an eV.", "The lowest plasmon is taken as the first energy at which ε₁ rises through zero with an ε₂ under 2, or under 5 if that zero is sharp. The strongest peak of energy loss can lie far higher. Over 8 eV ε₁ often grazes zero, so the plasmon can be many eV wide, and another zero could have counted. Its energy hasn't been tested against measurement.", "The remaining notes are on the crystal's structure and ground state.", "A real form can lie above another if it is made at high pressure or temperature. DFT can also misrank two forms, as r²SCAN puts rutile above anatase, and hcp Co above bcc."], "structure": {"cell": {"a": 3.504}, "sites": [["Lu", "1a", 0, 0, 0], ["Au", "1b", 0.5, 0.5, 0.5]], "relaxed_in": "r²SCAN", "starting_structure": "a measured one from the Crystallography Open Database"}, "values": {"unscreened_plasma_energy_of_free_electrons_eV": 6.23, "lowest_plasmon_eV": 11.63, "interband_onset_eV": null, "reflectance_percent": {"450 nm": 31, "550 nm": 43, "633 nm": 65, "650 nm": 71}, "permittivity_at_633_nm": {"ε1": -5.7, "ε2": 4.4}, "dip_in_reflectance": {"wavelength_nm": 480, "reflectance_percent": 31}, "interband_ε2": {"0.5 eV": 34, "0.75 eV": 46, "1 eV": 35, "1.25 eV": 13, "1.5 eV": 6.6, "2 eV": 4.3, "3 eV": 6.7, "5 eV": 6.1}, "plasmonic_quality_−ε1/ε2_at_633_nm": 1.3, "colour_CIELAB": {"L*": 73, "a*": 14, "b*": 18, "C*": 22}, "sunlight_absorbed_by_an_opaque_piece_percent": 33, "daylight_through_a_10_nm_film_percent": 59, "absorption_of_a_small_sphere_in_water_um2_per_um3": {"400 to 700 nm": 34, "700 to 1350 nm": 3.4}, "mean_interband_ε2_from_800_to_2500_nm": 28}, "ground_state": {"method": "r²SCAN", "program": "dft", "energy_above_hull_meV_per_atom": 17, "magnetic_order": "none"}, "notes_on_the_results": {"notes": ["The mean ε₁ first rises through zero at 2.47 eV, but with an ε₂ of 5.4 that is too damped to count as a plasmon. The lowest zero that is sharp, or has little loss, is the plasmon at 11.63 eV.", "Up to 8 eV, the mean ε₂ of the transitions between bands has local peaks of 46 at 0.8 eV, 7.8 at 3.7 eV and 8.7 at 6.0 eV. It is already over 1 at 0.3 eV, the lowest energy that is looked at, so no onset is given. A clear window, in which it stays under 1 just above the plasmon, is looked for only where the plasmon lies under 5 eV.", "Between 0.5 and 5 eV, a small sphere of it in water absorbs with its most prominent peak at 2.18 eV, where its cross-section for each volume is 48 μm² per μm³ and ε is −3.0 + 4.9i. The sphere's plasmon needs ε₁ near −3.5 and a small ε₂.", "The remaining notes are on the crystal's structure and ground state.", "The crystal lies 17 meV per atom above another structure of this formula, one built by analogy with a form of TmAu, in space group Cmcm."]}, "run_times": {"this_property": ["r²SCAN single point with independent-particle optics (2 atoms, 1,372 k-points, 19 empty bands): 46 s on 4 vCPUs (AMD EPYC)."]}}